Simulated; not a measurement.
{"formula": "SmSeCl", "space_group": "Pmmn", "property": "effective masses", "method": {"name": "r²SCAN+rVV10 without spin–orbit coupling or phonons, as the bare bands' conductivity masses, averaged over each edge's carriers at 300 K", "program": "Our DFT code and BoltzTraP2 26.3.1", "known_error": "We have no test with 4f electrons in the core, and in our tests against HSE06 with spin–orbit coupling, r²SCAN's mean masses were 8% off for the electrons of 12 semiconductors and 13% off for the holes of nine, which were mostly too light."}, "notes": ["The layers lie in the ab plane.", "A carrier's mass is the harmonic mean over directions.", "The distance to the next band is the least at one k-point, among the states within 0.1 eV of the edge.", "Real 4f levels, which are left out, can lie within the gap, and then take the place of a band edge.", "Values are capped at 50 mₑ. A heavier mass is only rough, and the interpolation's noise can make it far too light.", "Coordinates of k are in the reciprocal axes of the conventional cell.", "The remaining notes are on the crystal's structure and ground state.", "Sm is calculated as trivalent, with its 4f electrons held in the core, so their moment and levels are left out. Its PAW file is pslibrary's, regenerated with an added f projector that was set by agreement with VASP.", "Sm's empty 4f level may really lie below the conduction band, and narrow the gap.", "The gap in r²SCAN+rVV10 is usually too narrow, unless a real 4f level lies inside it."], "caution": "The crystal's structure or ground state is in some doubt; see the notes after the results.", "values": {"electron_mass_mₑ": 0.83, "electron_masses_by_direction_mₑ": {"along a": 0.63, "along c": 0.95, "along b": 1.0}, "electron_mass_within_layers_mₑ": 0.78, "electron_density_of_states_mass_mₑ": 1.5, "effective_density_of_conduction_states_at_300_K_per_cm3": 4.6e+19, "conduction_bottom_at": "Γ", "distance_to_the_next_conduction_band_eV": 0.0, "hole_mass_mₑ": 0.46, "hole_masses_by_direction_mₑ": {"along b": 0.18, "along a": 1.3, "along c": "over 50"}, "hole_mass_within_layers_mₑ": 0.31, "hole_density_of_states_mass_mₑ": 1.5, "effective_density_of_valence_states_at_300_K_per_cm3": 4.7e+19, "valence_top_at": "zone-boundary point k = (0, 0, 0.5)", "distance_to_the_next_valence_band_eV": 0.01}, "structure": {"origin_choice": 2, "cell": {"a": 4.168, "b": 5.685, "c": 7.563}, "sites": [["Sm", "2a", 0.25, 0.25, 0.1651], ["Se", "2b", 0.25, 0.75, 0.1063], ["Cl", "2b", 0.25, 0.75, 0.6025]], "relaxed_in": "r²SCAN+rVV10", "starting_structure": "a calculated one from the Alexandria database"}, "ground_state": {"method": "r²SCAN+rVV10", "program": "our DFT code", "energy_above_hull_meV_per_atom": 69, "magnetic_order_without_4f_moments": "none"}, "notes_on_the_results": {"notes": ["Holes, whose edge lies at the zone-boundary point k = (0, 0, 0.5): 0.18 mₑ along b, 1.26 along a and 55 along c, with a harmonic mean of 0.46. Within the layers the mass runs from 0.18 mₑ along b to 1.26 along a, with a harmonic mean of 0.31. Their density-of-states mass, with all bands and valleys, is 1.53 mₑ. At the edge's own wavevector, the next band lies 0.08 eV lower. Among the states within 0.1 eV of the edge, that vertical distance falls to about 0.01 eV.", "The remaining notes are on the crystal's structure and ground state.", "Another structure of this formula, one built by analogy with a form of LaSeCl, in space group Pnma, lies 59 meV per atom below the crystal."]}, "run_times": {"this_property": ["Our DFT code, r²SCAN+rVV10 single point with band energies (6 atoms, 48 k-points, bands at 60 k-points): 17 s on 4 vCPUs (Intel Xeon).", "Our DFT code, r²SCAN+rVV10 single point with band energies, 5 runs (6 atoms, 48 k-points): from 10 s (bands at 250 k-points) to 42 s (bands at 320 k-points) on 16 vCPUs (Intel Xeon), summing to 84 s.", "BoltzTraP2, band interpolation and Boltzmann transport (6 atoms, 4 bands, 787 irreducible k-points): 25 s on 4 vCPUs (AMD EPYC).", "Together these used 25 vCPU-minutes."]}}